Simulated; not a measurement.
{"formula": "ScTiNi4Al2", "space_group": "P4/mmm", "property": "relaxed structure and formation energy", "method": {"name": "r²SCAN", "program": "dft", "known_error": "On alloys and other crystals with few anions or none in our tests, it missed measured formation enthalpies by 0.05 eV per atom and volumes by 1.5% on average. Its competing phases and elements may have used any of our builds. Put on one zero, their energies agreed within 0.13 meV per atom in nine of ten, but about one magnetic run in fifty ended in another state."}, "notes": ["A learned potential took the relaxation's first steps, and DFT finished it. No distortion of lower symmetry was looked for, except any that an order of spins or orbitals brings, so the crystal may be unstable against one.", "The hull is built from a list of measured and predicted phases of these elements, in the same method. Most of those were relaxed by a learned potential and then loosely by DFT, which in a few left the potential's cell as it was.", "In our tests the cohesive energies of 22 transition metals missed by 0.4 eV per atom on average, and a compound carries its elements' errors in proportion.", "The states at the Fermi level are averaged over about 0.1 eV.", "A label such as Al1 counts that element's sites, in the structure's order.", "Our list of phases has no other structure of this formula, so none was compared."], "structure": {"cell": {"a": 4.189, "c": 5.941}, "sites": [["Sc", "1a", 0, 0, 0], ["Ti", "1d", 0.5, 0.5, 0.5], ["Ni", "4i", 0, 0.5, 0.2664], ["Al", "1b", 0, 0, 0.5], ["Al", "1c", 0.5, 0.5, 0]], "relaxed_in": "r²SCAN", "before_relaxation": {"source": "a calculated one from the Open Quantum Materials Database", "space_group": "P4/mmm", "cell": {"a": 4.209, "c": 5.98}, "sites": [["Sc", "1a", 0, 0, 0], ["Ti", "1d", 0.5, 0.5, 0.5], ["Ni", "4i", 0, 0.5, 0.266], ["Al", "1b", 0, 0, 0.5], ["Al", "1c", 0.5, 0.5, 0]]}}, "values": {"formation_energy_eV_per_atom": -0.638, "energy_above_hull_meV_per_atom": 0, "cohesive_energy_eV_per_atom": 4.95, "band_gap_eV": 0.0, "states_at_fermi_level_per_eV_per_atom": 0.62, "unenhanced_sommerfeld_coefficient_mJ_per_K2_per_mol_of_atoms": 1.46, "density_g_per_cm3": 6.08, "volume_Å3_per_atom": 13.03, "magnetic_order": "none", "dimensions_of_bonding": 3, "is_polar": false, "nearest_neighbours_Å": {"Ni–Al": 2.51, "Ti–Ni": 2.51, "Sc–Ni": 2.63}, "neighbours": {"Sc": "8 Ni at 2.63 Å and 6 Al (4 at 2.96 and 2 at 2.97 Å)", "Ti": "8 Ni at 2.51 Å and 6 Al (4 at 2.96 and 2 at 2.97 Å)", "Ni": "2 Ti at 2.51 Å, 4 Al (2 at 2.51 and 2 at 2.63 Å), 2 Sc at 2.63 Å and 5 Ni (1 at 2.78 and 4 at 2.96 Å)", "Al1": "8 Ni at 2.51 Å, 4 Ti at 2.96 Å and 2 Sc at 2.97 Å", "Al2": "8 Ni at 2.63 Å, 4 Sc at 2.96 Å and 2 Ti at 2.97 Å"}, "lowest_mixture_of_other_formulas": [{"formula": "ScNi2Al", "space_group": "Fm-3m", "share_of_atoms": 0.5, "formation_energy_eV_per_atom": -0.622, "structure_is_from": "the Materials Project"}, {"formula": "Ni2TiAl", "space_group": "Fm-3m", "share_of_atoms": 0.5, "formation_energy_eV_per_atom": -0.636, "structure_is_from": "the Materials Project"}], "energy_above_that_mixture_meV_per_atom": -10}, "notes_on_the_results": {"notes": ["The formation energy is relative to hcp Sc (ferromagnetic in r²SCAN, unlike the real metal; the moments lower that metal by about 40 meV per Sc atom), ω-Ti (lower in r²SCAN than its usual form), ferromagnetic fcc Ni and fcc Al.", "The relaxed crystal is itself among the listed phases, one from OQMD.", "No lower state came from starting with parallel or opposed spins. The first, coarse run had moments, which died in the relaxation."]}, "run_times": {"relaxation_and_ground_state": ["The learned potential PET-OMat, first guess at the structure, which DFT may not use (8 atoms): 10 s on 4 vCPUs (AMD EPYC).", "r²SCAN single point, 12 runs: from 6 s (8 atoms, 96 k-points, spin-polarised) to 22 s (16 atoms, 144 k-points, spin-polarised, light settings) on 4 vCPUs (AMD EPYC), summing to 2.2 min.", "r²SCAN relaxation, 3 runs (8 atoms): from 8 s to 11 s (both of those: 392 k-points, spin-polarised, 5 steps) on 16 vCPUs (AMD EPYC), summing to 28 s.", "r²SCAN single point with band energies (8 atoms, 490 k-points, bands at 207 k-points): 11 s on 4 vCPUs (AMD EPYC).", "Together these used 18 vCPU-minutes."]}}